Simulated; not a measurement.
{"material": "amorphous SiO₂/largely crystalline HfO₂ with an oxide layer of 50% Bi and 50% Ge", "family": "dipole layers between amorphous silica and largely crystalline hafnia", "design": {"dopant": "Ge", "codopant": "Bi", "share": 50}, "added_cations_1e14_per_cm2": {"Bi": 3.63, "Ge": 3.63}, "method": "Learned potentials made this structure. NEP89 quenched the two films, and PET-MAD relaxed them, and then, with every mass set to 25 u, melted the middle of the stack at 5000 K, held it at 3200 K for 4.5 ps, cooled it to 1400 K in 9 ps and then to 100 K, and relaxed it. r²SCAN at 500 eV (PAW, Γ point, dipole correction) then relaxed it for up to 12 steps, towards 0.12 eV/Å. Atoms tagged 0 stayed where the potentials put them, and those tagged 2 moved as one body. The undoped stacks' and crystalline oxides' values were calculated beforehand in the DFT code, with the same PAW files. A threshold shift is the vacuum step of a blank, which is the same stack with a layer of HfO₂, less this stack's.", "check_against_measurements": "This method missed its check: for six elements, differences between mean shifts were 0.32 V off, where 0.25 was allowed and predicting no change gives 0.44. That supports a large change's direction, and not its size. The other quantities are unchecked. No measured shift was compared for Bi. No measured shift was compared for Ge.", "limits": "There is no silicon channel, gate metal or fixed charge, and the layer was put at the interface by hand. The potentials have no explicit long-range electrostatics. PET-MAD's energies favour large dipoles more than r²SCAN's do, so it probably exaggerates differences between layers. The slab's free faces can set its gap. The melt's height is fixed by an assumed volume for each oxide, which the added thickness mostly repeats.", "note": "This is one small glass. Its step scatters from glass to glass by 0.6 to 1.2 V, depending on the layer, so only the mean of many is a prediction. A state's shares are as the DFT code divides it among the atoms, and another division would give other shares.", "zero_of_the_shifts": "The blank only adds HfO₂ to HfO₂, which should shift nothing, yet its vacuum step lies 0.26 ± 0.05 V from that of the stack with no layer, for an unknown cause. So the zero of these shifts is unsure by about that much, and those from the blank were mostly more negative than the measured ones.", "threshold_shift_of_all_cells_V": {"mean": -0.493, "standard_error": 0.067, "cells": 128, "mean_from_the_stack_with_no_layer": -0.228}, "r2SCAN": {"vacuum_step_hafnia_less_silica_eV": -0.839, "slab_gap_eV": 2.934, "highest_filled_state_shares": {"Si": 0.0, "O": 0.95, "Hf": 0.05, "Bi": 0.0, "Ge": 0.0}, "lowest_empty_state_shares": {"Si": 0.02, "O": 0.47, "Hf": 0.03, "Bi": 0.45, "Ge": 0.03}, "threshold_shift_V": -1.466, "largest_force_left_eV_per_angstrom": 0.102, "dopants": {"Bi": {"effective_coordination_number": 3.77, "oxygen_bond_angstrom": 2.217, "share_of_its_oxygens_on_Si": 0.53, "share_of_its_oxygens_on_Hf": 0.4}, "Ge": {"effective_coordination_number": 3.97, "oxygen_bond_angstrom": 1.754, "share_of_its_oxygens_on_Si": 0.13, "share_of_its_oxygens_on_Hf": 0.67}}, "Si_O_Si_bridges": 43, "oxygens_on_one_Si": 10, "O_O_bonds": 0}, "structure_from_the_learned_potentials": {"cell_angstrom": [10.5, 10.5, 29.0], "elements": "Si O Si Si Si O O Si O O Si O O O O O Si O Si O O O O Si O Si Si O O O O Si O O O Si Si Si O O O Si Si Si Si O Si O O O O O O Si O O Si O O O O O O O O O Si O O Si O O Hf Hf O O O O Hf O Hf O O O O O O O Hf O O O O Hf Hf O O O Hf Hf O O Hf Hf O O O Hf O O O O O O O Hf Hf O Hf O O O O O O O O Hf O Hf O Hf Hf O O Hf O Hf O Hf O Hf Hf O Bi O O O O O O Ge O Ge Bi O O O Ge O O Ge O O Bi Bi", "tags": "0001010000011000011101010110001101000011101101101010110000110100111010112122212111221112112122221221222122112211222122111122111212112112212211111111111111111111111111", "positions_angstrom": [[4.517, 4.554, 6.059], [3.075, 4.313, 6.752], [4.161, 9.939, 6.076], [5.782, 5.896, 11.098], [8.043, 7.101, 6.142], [4.104, 0.892, 10.134], [4.951, 3.144, 5.403], [3.866, 0.668, 8.557], [1.1, 3.578, 8.419], [8.564, 9.489, 8.508], [5.426, 1.963, 6.42], [9.626, 9.376, 11.072], [9.954, 1.232, 11.78], [9.339, 2.092, 8.147], [1.422, 2.11, 6.312], [8.844, 5.83, 5.545], [1.598, 0.598, 6.893], [6.1, 1.146, 15.242], [3.508, 1.19, 11.618], [7.23, 10.419, 10.733], [9.036, 8.365, 6.204], [4.931, 4.807, 11.941], [6.899, 2.22, 6.985], [6.155, 7.772, 13.217], [2.257, 0.732, 8.371], [1.736, 3.736, 12.43], [8.279, 9.376, 10.101], [7.51, 6.721, 7.64], [4.508, 1.939, 7.774], [8.569, 0.456, 6.251], [7.807, 7.608, 12.963], [8.307, 6.893, 11.538], [5.689, 4.797, 7.166], [0.64, 6.203, 13.773], [2.621, 10.382, 5.857], [6.006, 6.187, 7.938], [9.541, 4.578, 6.261], [8.461, 1.982, 6.766], [9.381, 2.564, 17.908], [5.605, 5.984, 9.498], [7.86, 7.812, 10.298], [9.264, 9.726, 7.04], [0.867, 6.427, 12.154], [1.369, 5.212, 14.89], [1.624, 3.633, 6.866], [0.621, 9.708, 13.23], [9.839, 10.254, 12.414], [5.227, 0.574, 5.605], [2.281, 4.154, 13.936], [0.638, 4.596, 6.002], [9.864, 6.491, 11.563], [5.017, 7.252, 7.218], [8.715, 10.192, 13.6], [2.047, 9.082, 12.769], [9.304, 4.631, 7.894], [4.519, 5.859, 5.068], [5.155, 7.275, 5.591], [0.322, 10.137, 7.085], [3.827, 8.492, 16.475], [2.812, 10.268, 12.014], [6.736, 7.377, 5.207], [7.372, 5.574, 11.412], [4.384, 8.617, 5.17], [4.37, 9.854, 7.716], [5.73, 6.693, 14.349], [9.688, 3.465, 10.355], [9.533, 2.775, 11.805], [8.979, 3.137, 5.744], [1.714, 7.77, 11.847], [10.008, 3.449, 8.78], [1.694, 5.134, 11.582], [0.157, 3.458, 12.782], [3.826, 2.887, 22.412], [2.084, 6.432, 19.846], [9.07, 1.476, 21.926], [3.829, 1.514, 23.886], [2.079, 4.005, 22.109], [5.549, 7.748, 18.401], [0.328, 2.89, 22.407], [9.084, 5.036, 18.301], [5.679, 1.183, 19.742], [7.398, 5.327, 20.148], [5.575, 1.476, 21.926], [3.824, 6.774, 23.857], [3.948, 2.635, 20.011], [0.285, 7.868, 20.178], [0.805, 8.502, 16.227], [2.082, 9.261, 22.098], [5.628, 6.358, 19.863], [2.437, 2.467, 11.736], [7.327, 4.335, 23.93], [2.095, 4.977, 18.246], [3.824, 4.332, 23.932], [0.33, 8.145, 22.378], [5.575, 5.483, 23.496], [9.075, 4.002, 22.115], [0.453, 0.003, 19.688], [3.833, 9.571, 23.916], [9.08, 0.22, 23.504], [0.394, 9.031, 18.406], [5.575, 4.003, 22.12], [0.329, 4.335, 23.924], [7.33, 8.141, 22.382], [3.807, 3.921, 18.471], [0.326, 6.774, 23.85], [5.572, 6.73, 21.904], [6.299, 2.288, 17.869], [9.082, 6.551, 19.794], [5.584, 9.259, 22.101], [2.079, 6.734, 21.9], [2.197, 10.335, 17.908], [2.164, 2.383, 18.014], [7.324, 1.517, 23.887], [0.331, 9.572, 23.916], [0.329, 1.516, 23.877], [7.177, 8.978, 18.413], [3.831, 8.142, 22.379], [7.324, 6.775, 23.858], [7.466, 3.832, 18.758], [3.822, 7.843, 20.287], [7.084, 2.667, 20.272], [9.424, 10.304, 16.975], [9.071, 6.731, 21.9], [7.334, 9.572, 23.921], [7.168, 10.447, 19.666], [3.838, 5.352, 19.987], [3.854, 0.083, 19.925], [2.078, 5.483, 23.488], [5.343, 10.253, 17.791], [7.324, 2.888, 22.413], [0.698, 2.777, 20.153], [5.219, 9.881, 15.732], [9.077, 5.482, 23.49], [9.052, 8.013, 18.219], [7.351, 7.815, 20.191], [5.582, 0.22, 23.505], [2.083, 1.478, 21.924], [0.363, 3.944, 18.567], [9.079, 9.26, 22.098], [2.082, 0.22, 23.502], [3.568, 0.656, 15.646], [1.998, 1.183, 19.832], [3.833, 9.0, 18.605], [5.816, 9.281, 13.738], [8.707, 4.024, 14.56], [0.308, 4.485, 15.83], [5.701, 4.811, 18.352], [2.092, 7.829, 18.394], [5.463, 7.371, 11.796], [8.156, 3.003, 12.614], [4.706, 1.568, 12.6], [9.71, 1.501, 16.567], [2.81, 8.555, 14.086], [2.316, 1.144, 16.69], [4.786, 4.833, 14.09], [4.195, 3.294, 16.485], [7.079, 9.028, 16.26], [6.581, 3.876, 15.287], [5.751, 2.551, 16.198], [0.825, 1.449, 15.847], [0.322, 5.377, 20.025], [2.362, 7.944, 15.693], [8.757, 2.094, 15.243], [2.508, 6.167, 15.579], [6.714, 0.82, 12.702], [9.02, 8.832, 15.339]]}, "structure_after_r2SCAN": {"cell_angstrom": [10.5, 10.5, 29.0], "elements": "Si O Si Si Si O O Si O O Si O O O O O Si O Si O O O O Si O Si Si O O O O Si O O O Si Si Si O O O Si Si Si Si O Si O O O O O O Si O O Si O O O O O O O O O Si O O Si O O Hf Hf O O O O Hf O Hf O O O O O O O Hf O O O O Hf Hf O O O Hf Hf O O Hf Hf O O O Hf O O O O O O O Hf Hf O Hf O O O O O O O O Hf O Hf O Hf Hf O O Hf O Hf O Hf O Hf Hf O Bi O O O O O O Ge O Ge Bi O O O Ge O O Ge O O Bi Bi", "tags": "0001010000011000011101010110001101000011101101101010110000110100111010112122212111221112112122221221222122112211222122111122111212112112212211111111111111111111111111", "positions_angstrom": [[4.517, 4.554, 6.059], [3.075, 4.313, 6.752], [4.161, 9.939, 6.076], [5.981, 5.824, 11.074], [8.043, 7.101, 6.142], [4.314, 0.83, 10.069], [4.951, 3.144, 5.403], [3.866, 0.668, 8.557], [1.1, 3.578, 8.419], [8.564, 9.489, 8.508], [5.426, 1.963, 6.42], [9.872, 9.326, 10.957], [10.104, 1.185, 11.693], [9.339, 2.092, 8.147], [1.422, 2.11, 6.312], [8.844, 5.83, 5.545], [1.598, 0.598, 6.893], [6.648, 1.07, 15.027], [3.786, 1.015, 11.58], [7.327, 10.043, 10.804], [9.036, 8.365, 6.204], [5.127, 4.795, 11.973], [6.899, 2.22, 6.985], [6.54, 7.737, 13.103], [2.257, 0.732, 8.371], [2.123, 3.592, 12.38], [8.472, 9.19, 10.085], [7.51, 6.721, 7.64], [4.508, 1.939, 7.774], [8.569, 0.456, 6.251], [8.167, 7.466, 12.836], [8.605, 6.668, 11.447], [5.689, 4.797, 7.166], [1.037, 5.999, 13.755], [2.621, 10.382, 5.857], [6.006, 6.187, 7.938], [9.541, 4.578, 6.261], [8.461, 1.982, 6.766], [9.961, 2.431, 17.727], [5.675, 5.946, 9.498], [8.287, 7.579, 10.17], [9.264, 9.726, 7.04], [1.167, 6.225, 12.118], [1.888, 5.068, 14.84], [1.624, 3.633, 6.866], [0.908, 9.626, 13.093], [10.109, 10.187, 12.301], [5.227, 0.574, 5.605], [2.725, 3.996, 13.858], [0.638, 4.596, 6.002], [10.142, 6.2, 11.583], [5.017, 7.252, 7.218], [9.017, 10.086, 13.504], [2.308, 8.932, 12.633], [9.304, 4.631, 7.894], [4.519, 5.859, 5.068], [5.155, 7.275, 5.591], [0.322, 10.137, 7.085], [4.394, 8.4, 16.227], [3.059, 10.087, 11.832], [6.736, 7.377, 5.207], [7.572, 5.43, 11.302], [4.384, 8.617, 5.17], [4.37, 9.854, 7.716], [6.103, 6.749, 14.301], [9.802, 3.457, 10.363], [9.821, 2.758, 11.81], [8.979, 3.137, 5.744], [1.909, 7.61, 11.761], [10.008, 3.449, 8.78], [2.036, 4.979, 11.52], [0.55, 3.312, 12.733], [4.47, 2.734, 22.144], [2.712, 6.288, 19.583], [9.713, 1.323, 21.659], [4.472, 1.362, 23.618], [2.723, 3.852, 21.842], [6.151, 7.637, 18.146], [0.971, 2.737, 22.14], [9.667, 4.926, 18.01], [6.292, 1.042, 19.508], [8.027, 5.184, 19.904], [6.219, 1.323, 21.658], [4.468, 6.621, 23.589], [4.57, 2.49, 19.776], [0.916, 7.724, 19.914], [1.331, 8.371, 16.05], [2.725, 9.108, 21.83], [6.254, 6.223, 19.602], [2.757, 2.303, 11.689], [7.971, 4.182, 23.663], [2.756, 4.863, 18.006], [4.467, 4.179, 23.664], [0.974, 7.992, 22.11], [6.219, 5.33, 23.228], [9.719, 3.849, 21.848], [1.056, -0.118, 19.454], [4.476, 9.418, 23.648], [9.723, 0.067, 23.236], [0.988, 8.902, 18.192], [6.218, 3.85, 21.852], [0.973, 4.182, 23.657], [7.973, 7.988, 22.114], [4.434, 3.793, 18.267], [0.97, 6.622, 23.582], [6.216, 6.577, 21.636], [6.861, 2.175, 17.639], [9.699, 6.403, 19.526], [6.228, 9.106, 21.833], [2.723, 6.581, 21.632], [2.78, 10.201, 17.665], [2.789, 2.26, 17.75], [7.968, 1.364, 23.62], [0.975, 9.419, 23.648], [0.972, 1.363, 23.609], [7.79, 8.85, 18.189], [4.475, 7.989, 22.112], [7.968, 6.622, 23.591], [8.082, 3.699, 18.524], [4.445, 7.691, 20.023], [7.705, 2.519, 20.012], [9.929, 10.17, 16.774], [9.715, 6.578, 21.633], [7.977, 9.418, 23.654], [7.778, 10.307, 19.441], [4.471, 5.21, 19.766], [4.454, -0.058, 19.689], [2.722, 5.33, 23.221], [5.939, 10.154, 17.582], [7.968, 2.735, 22.145], [1.349, 2.666, 19.86], [5.772, 9.806, 15.569], [9.72, 5.329, 23.223], [9.65, 7.881, 17.963], [7.968, 7.669, 19.924], [6.226, 0.067, 23.237], [2.726, 1.325, 21.657], [0.981, 3.849, 18.246], [9.723, 9.107, 21.831], [2.726, 0.068, 23.234], [4.128, 0.567, 15.428], [2.598, 1.064, 19.582], [4.433, 8.876, 18.386], [6.253, 9.276, 13.552], [9.165, 3.995, 14.549], [0.969, 4.345, 15.909], [6.317, 4.693, 18.109], [2.712, 7.696, 18.125], [5.786, 7.328, 11.727], [8.52, 3.111, 12.682], [4.989, 1.311, 12.568], [10.239, 1.366, 16.38], [3.166, 8.428, 13.888], [2.855, 1.014, 16.457], [5.178, 4.866, 14.144], [4.754, 3.226, 16.236], [7.619, 8.887, 16.034], [7.095, 3.857, 15.164], [6.305, 2.471, 15.988], [1.343, 1.291, 15.638], [0.935, 5.249, 19.719], [2.893, 7.85, 15.533], [9.262, 2.023, 15.106], [3.081, 6.067, 15.37], [7.031, 0.74, 12.597], [9.534, 8.69, 15.151]]}, "run_times": ["melt and quench of 2 cells with the learned potential PET-MAD, 64 runs (166 atoms): 2,166 to 7,622 s each on 4 vCPUs (AMD EPYC, Intel Xeon).", "r²SCAN relaxation, 128 runs (166 atoms): 136 to 1,329 s each on 16 vCPUs (AMD EPYC, Intel Xeon).", "HSE06 single point, 4 runs (166 atoms): 404 to 640 s each on 16 vCPUs (AMD EPYC, Intel Xeon)."]}